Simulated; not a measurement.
{"material": "amorphous SiO₂/largely crystalline HfO₂ with an oxide layer of 50% Be and 50% In", "family": "dipole layers between amorphous silica and largely crystalline hafnia", "design": {"dopant": "Be", "codopant": "In", "share": 50}, "added_cations_1e14_per_cm2": {"Be": 3.63, "In": 3.63}, "method": "Learned potentials made this structure. NEP89 quenched the two films, and PET-MAD relaxed them, and then, with every mass set to 25 u, melted the middle of the stack at 5000 K, held it at 3200 K for 4.5 ps, cooled it to 1400 K in 9 ps and then to 100 K, and relaxed it. r²SCAN at 500 eV (PAW, Γ point, dipole correction) then relaxed it for up to 12 steps, towards 0.12 eV/Å. Atoms tagged 0 stayed where the potentials put them, and those tagged 2 moved as one body. The undoped stacks' and crystalline oxides' values were calculated beforehand in the DFT code, with the same PAW files. A threshold shift is the vacuum step of a blank, which is the same stack with a layer of HfO₂, less this stack's.", "check_against_measurements": "This method missed its check: for six elements, differences between mean shifts were 0.32 V off, where 0.25 was allowed and predicting no change gives 0.44. That supports a large change's direction, and not its size. The other quantities are unchecked. No measured shift was compared for Be. No measured shift was compared for In.", "limits": "There is no silicon channel, gate metal or fixed charge, and the layer was put at the interface by hand. The potentials have no explicit long-range electrostatics. PET-MAD's energies favour large dipoles more than r²SCAN's do, so it probably exaggerates differences between layers. The slab's free faces can set its gap. The melt's height is fixed by an assumed volume for each oxide, which the added thickness mostly repeats.", "note": "This is one small glass. Its step scatters from glass to glass by 0.6 to 1.2 V, depending on the layer, so only the mean of many is a prediction. A state's shares are as the DFT code divides it among the atoms, and another division would give other shares.", "zero_of_the_shifts": "The blank only adds HfO₂ to HfO₂, which should shift nothing, yet its vacuum step lies 0.26 ± 0.05 V from that of the stack with no layer, for an unknown cause. So the zero of these shifts is unsure by about that much, and those from the blank were mostly more negative than the measured ones. This layer's mean shift is negative from the blank and positive from the stack with no layer, so the calculation doesn't show which way it moves a threshold.", "threshold_shift_of_all_cells_V": {"mean": -0.078, "standard_error": 0.077, "cells": 125, "mean_from_the_stack_with_no_layer": 0.182}, "r2SCAN": {"vacuum_step_hafnia_less_silica_eV": -2.795, "slab_gap_eV": 2.391, "highest_filled_state_shares": {"O": 0.95, "Si": 0.03, "Hf": 0.0, "In": 0.0, "Be": 0.02}, "lowest_empty_state_shares": {"O": 0.53, "Si": 0.0, "Hf": 0.14, "In": 0.32, "Be": 0.01}, "threshold_shift_V": 1.275, "largest_force_left_eV_per_angstrom": 0.57, "dopants": {"Be": {"effective_coordination_number": 3.37, "oxygen_bond_angstrom": 1.596, "share_of_its_oxygens_on_Si": 0.46, "share_of_its_oxygens_on_Hf": 0.62}, "In": {"effective_coordination_number": 3.92, "oxygen_bond_angstrom": 2.063, "share_of_its_oxygens_on_Si": 0.13, "share_of_its_oxygens_on_Hf": 0.8}}, "Si_O_Si_bridges": 40, "oxygens_on_one_Si": 16, "O_O_bonds": 0}, "structure_from_the_learned_potentials": {"cell_angstrom": [10.5, 10.5, 29.0], "elements": "O Si O Si O O O Si O O Si Si O O Si Si O Si O Si O O O O O O Si O O Si Si O Si O O O O O O O O O Si O Si Si Si Si O O O O O O O O Si Si O O O O Si Si O O Si O O O O Si O O Hf O Hf O O O O O O O Hf Hf O Hf O O O O O O O O O O O Hf O Hf O O O Hf Hf O Hf O Hf O O O O Hf O O O O O Hf Hf Hf O Hf O Hf O O O O O Hf Hf O Hf Hf Hf O Hf O Hf O In O In Be Be Be O O In O O O O O O O In Be", "tags": "100110101110011100010110001110011100100000011001011110001000101100111110121121111111111222122111222222212111222122212121222111112221211222211122111111111111111111", "positions_angstrom": [[8.185, 2.564, 11.842], [8.084, 5.656, 6.87], [2.458, 1.23, 8.066], [1.555, 2.107, 11.384], [4.128, 6.306, 10.261], [4.621, 7.228, 5.775], [2.304, 2.924, 10.179], [8.967, 0.831, 7.454], [4.505, 10.008, 12.253], [6.461, 8.731, 11.15], [3.138, 6.351, 11.571], [7.81, 8.662, 7.071], [7.625, 8.585, 8.704], [8.352, 6.499, 10.945], [3.087, 7.74, 14.217], [6.877, 9.473, 9.792], [8.011, 5.58, 8.498], [2.859, 3.557, 6.037], [8.404, 7.239, 6.543], [8.556, 6.298, 12.556], [5.014, 1.647, 7.512], [9.304, 7.563, 13.152], [0.214, 2.806, 11.906], [6.356, 9.006, 6.439], [0.539, 3.223, 8.234], [4.599, 8.04, 8.238], [6.419, 5.399, 14.592], [9.364, 4.239, 10.182], [7.135, 5.954, 13.245], [5.016, 5.669, 6.189], [3.93, 6.607, 8.664], [7.791, 0.249, 10.283], [1.233, 7.388, 9.502], [3.644, 7.371, 12.754], [9.648, 1.973, 6.505], [4.716, 5.544, 7.767], [1.169, 0.684, 10.733], [10.43, 6.488, 9.222], [6.643, 5.344, 6.105], [5.637, 10.237, 9.028], [2.336, 6.854, 8.422], [2.965, 3.714, 7.648], [6.07, 1.26, 8.659], [6.899, 3.909, 15.053], [6.017, 9.596, 12.452], [10.417, 3.417, 6.716], [4.815, 8.59, 6.709], [10.128, 8.465, 17.011], [9.85, 0.458, 8.748], [9.792, 9.431, 11.175], [10.125, 9.962, 13.765], [2.949, 4.916, 12.276], [1.752, 7.01, 11.002], [3.967, 4.629, 5.442], [7.546, 1.38, 8.012], [0.984, 8.976, 9.314], [7.211, 1.476, 11.157], [3.644, 0.997, 6.924], [3.87, 9.921, 6.494], [9.304, 4.615, 6.485], [4.83, 5.369, 14.276], [1.226, 3.705, 5.733], [9.06, 5.763, 9.702], [9.41, 3.667, 11.677], [8.76, 9.914, 6.666], [3.258, 1.998, 5.677], [0.108, 10.159, 10.006], [6.844, 0.604, 12.532], [6.108, 2.096, 10.11], [9.382, 4.873, 12.74], [2.439, 2.119, 12.741], [2.073, 2.758, 8.6], [1.749, 3.911, 15.27], [3.19, 9.084, 21.736], [0.652, 2.344, 16.125], [5.251, 0.088, 19.441], [1.438, 7.97, 22.022], [1.699, 7.789, 19.83], [1.408, 0.017, 19.956], [2.149, 6.555, 14.849], [10.234, 6.859, 17.48], [4.842, 2.558, 19.918], [4.314, 0.609, 15.601], [0.178, 4.138, 17.268], [4.205, 3.595, 18.004], [3.262, 0.774, 19.479], [7.079, 0.666, 15.403], [10.188, 0.057, 23.125], [8.437, 4.155, 23.551], [4.936, 4.154, 23.558], [2.937, 2.033, 18.036], [8.44, 1.349, 23.5], [1.44, 9.409, 23.548], [5.069, 7.811, 19.916], [2.87, 9.606, 18.201], [10.232, 1.727, 18.019], [10.187, 9.084, 21.735], [8.436, 9.406, 23.551], [4.937, 6.597, 23.501], [3.189, 5.304, 23.127], [10.185, 1.307, 21.54], [3.19, 0.054, 23.127], [1.435, 6.598, 23.494], [8.494, 2.509, 19.873], [1.434, 1.35, 23.497], [3.466, 3.999, 13.967], [10.135, 3.561, 19.093], [9.715, 2.262, 14.961], [6.688, 0.055, 23.127], [3.19, 3.835, 21.736], [8.436, 2.719, 22.025], [7.949, 10.468, 19.317], [6.684, 3.836, 21.737], [3.19, 1.308, 21.545], [4.938, 9.405, 23.554], [3.041, 9.786, 16.22], [6.682, 6.558, 21.545], [0.878, 8.746, 16.046], [6.685, 9.086, 21.735], [1.251, 2.957, 19.971], [10.187, 6.557, 21.54], [8.436, 7.97, 22.024], [6.686, 5.304, 23.129], [9.978, 0.474, 19.514], [2.737, 5.364, 17.813], [6.497, 8.977, 19.116], [2.312, 9.25, 14.11], [5.86, 2.271, 15.519], [1.44, 4.156, 23.55], [3.189, 6.558, 21.543], [4.941, 1.348, 23.503], [10.437, 9.293, 18.408], [8.439, 6.596, 23.495], [1.367, 5.576, 16.415], [6.828, 8.476, 15.666], [10.189, 3.833, 21.736], [4.938, 7.968, 22.026], [1.439, 2.719, 22.023], [10.189, 5.304, 23.124], [4.251, 3.545, 16.09], [6.61, 1.622, 19.367], [5.037, 5.223, 19.02], [4.937, 2.717, 22.027], [6.686, 1.31, 21.543], [3.607, 0.687, 13.56], [4.107, 8.206, 15.42], [6.871, 5.698, 19.632], [0.848, 9.771, 14.723], [9.792, 8.906, 12.604], [9.206, 6.61, 18.696], [4.794, 2.495, 13.77], [8.039, 7.55, 19.338], [8.618, 0.781, 14.109], [8.683, 8.768, 16.39], [6.074, 2.531, 17.668], [8.826, 5.179, 19.161], [1.53, 0.62, 15.57], [5.906, 8.948, 17.325], [6.516, 8.884, 13.78], [6.76, 6.523, 15.747], [3.374, 6.65, 19.389], [1.533, 9.14, 19.079]]}, "structure_after_r2SCAN": {"cell_angstrom": [10.5, 10.5, 29.0], "elements": "O Si O Si O O O Si O O Si Si O O Si Si O Si O Si O O O O O O Si O O Si Si O Si O O O O O O O O O Si O Si Si Si Si O O O O O O O O Si Si O O O O Si Si O O Si O O O O Si O O Hf O Hf O O O O O O O Hf Hf O Hf O O O O O O O O O O O Hf O Hf O O O Hf Hf O Hf O Hf O O O O Hf O O O O O Hf Hf Hf O Hf O Hf O O O O O Hf Hf O Hf Hf Hf O Hf O Hf O In O In Be Be Be O O In O O O O O O O In Be", "tags": "100110101110011100010110001110011100100000011001011110001000101100111110121121111111111222122111222222212111222122212121222111112221211222211122111111111111111111", "positions_angstrom": [[8.038, 2.657, 11.793], [8.084, 5.656, 6.87], [2.458, 1.23, 8.066], [1.472, 2.098, 11.365], [4.115, 6.294, 10.256], [4.621, 7.228, 5.775], [2.252, 2.924, 10.19], [8.967, 0.831, 7.454], [4.442, 9.84, 12.471], [6.427, 8.766, 11.159], [3.076, 6.368, 11.513], [7.81, 8.662, 7.071], [7.625, 8.585, 8.704], [8.326, 6.47, 10.958], [3.043, 7.662, 14.164], [6.883, 9.49, 9.792], [8.011, 5.58, 8.498], [2.859, 3.557, 6.037], [8.404, 7.239, 6.543], [8.611, 6.283, 12.554], [5.014, 1.647, 7.512], [9.518, 7.459, 13.078], [0.08, 2.692, 11.854], [6.356, 9.006, 6.439], [0.539, 3.223, 8.234], [4.599, 8.04, 8.238], [6.354, 5.468, 14.571], [9.391, 4.253, 10.179], [7.22, 6.125, 13.372], [5.016, 5.669, 6.189], [3.93, 6.607, 8.664], [7.765, 0.279, 10.325], [1.223, 7.397, 9.474], [3.571, 7.387, 12.688], [9.648, 1.973, 6.505], [4.716, 5.544, 7.767], [1.189, 0.652, 10.728], [10.43, 6.488, 9.222], [6.643, 5.344, 6.105], [5.637, 10.237, 9.028], [2.336, 6.854, 8.422], [2.965, 3.714, 7.648], [6.07, 1.26, 8.659], [6.848, 4.007, 15.077], [6.011, 9.636, 12.454], [10.417, 3.417, 6.716], [4.815, 8.59, 6.709], [9.676, 8.347, 16.944], [9.85, 0.458, 8.748], [9.778, 9.443, 11.176], [9.989, 9.845, 13.824], [2.805, 4.951, 12.215], [1.711, 7.049, 10.976], [3.967, 4.629, 5.442], [7.546, 1.38, 8.012], [0.984, 8.976, 9.314], [7.128, 1.526, 11.14], [3.644, 0.997, 6.924], [3.87, 9.921, 6.494], [9.304, 4.615, 6.485], [4.818, 5.439, 14.102], [1.226, 3.705, 5.733], [9.06, 5.765, 9.701], [9.336, 3.636, 11.653], [8.76, 9.914, 6.666], [3.258, 1.998, 5.677], [0.104, 10.152, 10.001], [6.641, 0.702, 12.488], [6.039, 2.115, 10.077], [9.326, 4.812, 12.748], [2.305, 2.168, 12.758], [2.073, 2.758, 8.6], [1.46, 3.957, 15.212], [2.644, 9.18, 21.554], [0.481, 2.289, 16.082], [4.75, 0.192, 19.304], [0.892, 8.066, 21.84], [1.16, 7.94, 19.679], [0.925, 0.147, 19.751], [2.264, 6.359, 14.777], [9.665, 6.846, 17.599], [4.291, 2.636, 19.741], [4.062, 0.791, 15.506], [-0.203, 4.205, 17.076], [3.706, 3.736, 17.865], [2.762, 0.898, 19.29], [6.82, 0.82, 15.446], [9.643, 0.153, 22.943], [7.891, 4.25, 23.369], [4.39, 4.25, 23.376], [2.431, 2.139, 17.803], [7.894, 1.444, 23.318], [0.894, 9.504, 23.366], [4.525, 7.92, 19.745], [2.494, 9.664, 18.077], [9.772, 1.809, 17.856], [9.642, 9.18, 21.553], [7.891, 9.502, 23.368], [4.392, 6.693, 23.319], [2.644, 5.4, 22.945], [9.639, 1.403, 21.358], [2.644, 0.149, 22.945], [0.889, 6.694, 23.312], [7.995, 2.561, 19.695], [0.888, 1.446, 23.315], [3.266, 4.223, 13.986], [9.636, 3.661, 18.851], [9.582, 2.091, 14.897], [6.142, 0.151, 22.945], [2.645, 3.93, 21.554], [7.89, 2.815, 21.843], [7.444, 10.544, 19.154], [6.138, 3.931, 21.555], [2.644, 1.403, 21.363], [4.393, 9.501, 23.372], [3.0, 9.827, 16.12], [6.137, 6.654, 21.363], [0.426, 8.189, 15.936], [6.14, 9.182, 21.553], [0.73, 3.082, 19.786], [9.642, 6.652, 21.358], [7.891, 8.066, 21.842], [6.141, 5.399, 22.947], [9.482, 0.545, 19.31], [2.22, 5.484, 17.658], [5.978, 9.088, 18.994], [2.131, 9.043, 14.298], [5.695, 2.47, 15.49], [0.895, 4.252, 23.368], [2.643, 6.653, 21.361], [4.396, 1.444, 23.321], [10.045, 9.415, 18.146], [7.894, 6.691, 23.312], [0.913, 5.708, 16.196], [6.396, 8.454, 15.594], [9.643, 3.928, 21.553], [4.392, 8.063, 21.844], [0.894, 2.814, 21.841], [9.643, 5.4, 22.942], [4.016, 3.768, 15.993], [6.13, 1.71, 19.226], [4.465, 5.333, 18.922], [4.391, 2.813, 21.845], [6.141, 1.405, 21.361], [3.723, 0.92, 13.404], [4.17, 8.25, 15.212], [6.314, 5.759, 19.474], [0.656, 9.528, 14.815], [9.8, 8.874, 12.583], [8.665, 6.667, 18.756], [4.685, 2.732, 13.734], [7.522, 7.653, 19.336], [8.425, 0.516, 14.304], [8.266, 8.796, 16.308], [5.654, 2.726, 17.601], [8.252, 5.213, 19.105], [1.238, 0.361, 15.731], [5.401, 9.152, 17.184], [6.721, 9.047, 13.766], [6.496, 6.533, 15.836], [2.814, 6.8, 19.205], [1.071, 9.275, 18.872]]}, "run_times": ["melt and quench of 2 cells with the learned potential PET-MAD, 64 runs (162 atoms): 2,107 to 5,176 s each on 4 vCPUs (AMD EPYC, Intel Xeon).", "r²SCAN relaxation, 128 runs (162 atoms): 114 to 849 s each on 16 vCPUs (AMD EPYC, Intel Xeon).", "HSE06 single point, 4 runs (162 atoms): 663 to 802 s each on 16 vCPUs (Intel Xeon)."]}